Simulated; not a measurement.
{"formula": "CrSnSe2", "space_group": "R-3m", "property": "magnetocrystalline anisotropy and orbital moments", "method": {"name": "r²SCAN with spin–orbit coupling, in the projected form, by second variation, summed by tetrahedra", "program": "dft", "known_error": "On 20 ferromagnetic metals in our tests, given their measured structures and orders, it had the measured easy direction for 16 and the anisotropy constant within a factor of two for 10, but another order can reverse its sign. r²SCAN has no unique form for spins that can tilt. On 60 random magnets with small cells, in the DFT code but with smearing, older PAW data and coarser k-meshes, the spin–orbit part in its multicollinear form, which we trust less, differed from the projected form's by a median of 21%, and had the other sign for 6. In the projected form, second variation came within 10% of self-consistent runs for 56 of the 58 of those that had both."}, "notes": ["These values belong to the calculated collinear order, which may well not be the real one, and another order would have others.", "The anisotropy is for 0 K, and includes the dipolar energy.", "The remaining notes are on the crystal's structure and ground state.", "Without a U, r²SCAN can turn an insulating sulfide or selenide with moments into a metal, as r²SCAN did GaV₄S₈ in our tests, though most such metals had no gap in HSE06 either.", "r²SCAN can give a metal moments that are too large, or that the real one lacks, and can choose the wrong order."], "caution": "The crystal's structure or ground state is in some doubt; see the notes after the results.", "values": {"anisotropy_constant_MJ_per_m3": 0.68, "anisotropy_energy_meV_per_magnetic_atom": 0.41, "easy_axis": "[0.41 0.81 1]", "hard_axis": "[0.50 1 −0.01]", "direction_is_clear_of_the_k_point_error": true}, "structure": {"cell": {"a": 3.562, "c": 26}, "sites": [["Cr", "3a", 0, 0, 0], ["Sn", "3b", 0, 0, 0.5], ["Se", "6c", 0, 0, 0.388]], "relaxed_in": "r²SCAN", "starting_structure": "a calculated one from the Alexandria database"}, "ground_state": {"method": "r²SCAN", "program": "dft", "energy_above_hull_meV_per_atom": 81, "magnetic_order": "antiferromagnetic", "kind_of_order_is_decided_in_this_method": false}, "notes_on_the_results": {"notes": ["In the calculated order, spins are opposed in 1/3 of the Cr–Cr pairs at 3.56 Å. The real crystal's pattern can be another.", "Spin–orbit coupling is added to the collinear state by second variation. In r²SCAN the spin moments within atomic spheres are Cr ±2.77; Se ±0.08 and ±0.02 μB.", "The easiest direction is [0.41 0.81 1]. Spins along a cost 0.41 meV per magnetic atom more, and along [0.50 1 −0.01], the hardest, 0.50. The barrier between the first two is K = 0.68 MJ/m³, to within about 0.10 from the k-points and how they are summed. The order has less symmetry than the crystal, and this is for the domain whose spins are reversed by the shortest step along [110] and kept by that along a.", "In meV per magnetic atom, the energy along a less that along [0.41 0.81 1] is made of +0.323 from spin–orbit coupling in second variation with smearing, +0.114 from removing the smearing and −0.030 from the dipolar fields between the atoms (without a sample's shape). Half the change in each element's spin–orbit energy is Cr +0.017, Sn +0.022, Se +0.209. That splits what two elements cause together equally between them, and would add up to the first part if second order were exact.", "Orbital moments projected on orthogonalised (Löwdin) atomic orbitals are all under 0.002 μB.", "The dipolar part is summed over the spin density of the run without spin–orbit coupling. It leaves out each atom's field on itself, taking an atom to be all the points that lie nearest to it.", "In its projected form, r²SCAN sees the spin density only along the direction that is being tested, so a tilt of the spins away from that direction has no exchange field.", "The finest k-mesh has 3,240 points. The directions' energies are summed on it by tetrahedra, which have no smearing but converge more slowly with the k-mesh. The density, the spin and orbital moments and the elements' shares have a Gaussian smearing of 0.1 eV. The PAW data and the cutoff, of 528 eV, are the defaults of the DFT code.", "The remaining notes are on the crystal's structure and ground state.", "The magnetic order is undecided, since the lowest states are too close to rank with confidence.", "In its magnetic order, a distortion strains the crystal by up to 1.3% and shifts atoms by up to 0.04 Å, which is averaged out in the structure that is given."]}, "run_times": {"this_property": ["r²SCAN single point (16 atoms, 120 k-points, spin-polarised): 26 s on 8 vCPUs (Intel Xeon).", "NumPy and SciPy, dipolar sum over the spin density: 7 s on 8 vCPUs (Intel Xeon).", "r²SCAN single point with force-theorem magnetic anisotropy, continued from the converged state, 2 runs (16 atoms, 120 k-points, spin-polarised): 8.0 min (960-point k-mesh for the non-self-consistent bands) and 19 min (3,240-point k-mesh for the non-self-consistent bands) on 8 vCPUs (Intel Xeon).", "Together these used 3.7 vCPU-hours."]}}